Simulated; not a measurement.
{"formula": "Cu2ZnO4", "space_group": "I4_1/a", "property": "band gap", "method": {"name": "HSE06, without phonons or spin–orbit coupling, but for the values that name the coupling", "program": "dft", "known_error": "In our one test on a compound with trivalent Cu, Ag or Au, the mixed-valent AgO, HSE06's gap was a few tenths of an eV narrower than the measured one, though it often overstates other metals' gaps between d levels."}, "notes": ["If this gap lies between the filled and the empty d levels of Cu, HSE06 may overstate it, since in pyrite it sets such levels over 1 eV farther apart than GW does (Zhang and Jiang, 2021, Front. Chem. 9, 747972).", "HSE06's band edges were sought on its k-mesh, at points where the ground state's bands lie at or near their edges, and where its own levels pointed to a narrower gap. So a place that symmetry doesn't fix is usually taken from those bands, and is only rough.", "Coordinates of k are in the reciprocal axes of the conventional cell."], "structure": {"origin_choice": 2, "cell": {"a": 5.338, "c": 9.486}, "sites": [["Cu", "8c", 0, 0, 0], ["Zn", "4b", 0, 0.25, 0.625], ["O", "16f", 0.1661, 0.0462, 0.8327]], "relaxed_in": "r²SCAN", "starting_structure": "a calculated one from the Materials Project"}, "values": {"band_gap_eV": 2.02, "gap_type": "indirect", "valence_top_at": "near k = (0.2, 0, 0.2)", "conduction_bottom_at": "Γ", "least_direct_gap_eV": 2.05, "least_direct_gap_at": "Γ", "band_gap_with_spin_orbit_eV": 2.02}, "ground_state": {"method": "r²SCAN", "program": "dft", "energy_above_hull_meV_per_atom": 71, "band_gap_eV": 0.9, "magnetic_order": "none"}, "notes_on_the_results": {"notes": ["At their nearest, the two edges' k-points lie 0.27 Å⁻¹ apart.", "Spin–orbit coupling doesn't change the gap in r²SCAN on this structure, and so is taken not to change HSE06's.", "In hindsight, the test on AgO probably shows no error of HSE06's.", "The remaining notes are on the crystal's structure and ground state.", "The crystal lies 71 meV per atom above another structure of this formula, one from the Materials Project in space group Fd-3m."]}, "run_times": {"this_property": ["HSE06 single point with band energies (14 atoms, 5×5×5 k-mesh, bands at 6 k-points): 31 s on 16 vCPUs (AMD EPYC).", "r²SCAN+SOC single point with band energies (14 atoms, 5×5×5 k-mesh, with a search for the band edges over many further k-points): 11 s on 16 vCPUs (AMD EPYC).", "Together these used 11 vCPU-minutes.", "Of these, the runs added for a study of the band edges with spin–orbit coupling (methods run: r²SCAN+SOC) used 2.9 vCPU-minutes.", "A calculation may also rest on runs that weren't added for it."]}}